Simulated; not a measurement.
{"formula": "Ta6O13(TeO3)2", "space_group": "P6_3/m", "property": "point defect", "of": {"defect": "Te on Ta's site"}, "method": {"name": "r²SCAN+rVV10 supercell at one k-point, searched from several starting structures in PBEsol, relaxed in VASP, given its energies by single points in our DFT code, corrected for its size, and set against HSE06's band edges", "program": "VASP 6.6.1 for the supercells' structures, with our DFT code for their energies, our DFT code for the band edges and the permittivity, and pydefect 0.10.1 for the correction", "known_error": "This sort of defect wasn't checked systematically, but donors' levels deeper than 0.1 eV were 0.4 eV from measured ones on average, and anion vacancies' 0.6 eV; formation energies were 0.5 eV off for Schottky and Frenkel pairs, nearly all in halides, and a like calculation of neutral oxygen vacancies was 0.8 eV off. All those tests but the oxygen vacancies' had VASP's energies for the supercells, and not our DFT code's. The cells weren't relaxed again in our DFT code, which would usually change the energies only slightly. A capture's relaxation and emission peak are more sensitive to that."}, "notes": ["Charges from +1 to −1 were calculated, in a supercell of 162 atoms whose images lie 10.8 Å apart. There, at one mean-value k-point, away from Γ, VASP relaxed eleven defect structures with PBEsol, and then, with r²SCAN+rVV10, the best at each charge that the defect held. A relaxation stops, often at its first step in the second functional, once it is predicted to gain under 4 meV more in the first or 8 meV in the second, and that gain is counted. One that runs out of steps may have up to 50 meV left. The size correction (after Kumagai and Oba) uses a static permittivity of 25 to 31 by axis.", "Only the nearest neighbours are listed, so longer bonds may be left out. In such a compound of Ta, HSE06's gap may be too wide as well as too narrow, and the levels' depths err with it. The edges' error also passes into the formation energies of charged states, and of those with a shallow or localised carrier.", "The remaining notes are on the crystal's structure and ground state.", "In a wide-gap oxide of Ti, V, Nb, Ta, Mo or W, the gap in r²SCAN+rVV10 is typically 0 to 15% below the measured edge of absorption, by our tests."], "structure": {"cell": {"a": 6.228, "c": 20.575}, "sites": [["Ta", "12i", 0.0015, 0.3615, 0.1588], ["Te", "4f", "1/3", "2/3", 0.5123], ["O", "4f", "1/3", "2/3", 0.1384], ["O", "4f", "1/3", "2/3", 0.6672], ["O", "6h", 0.036, 0.415, 0.25], ["O", "12i", 0.0007, 0.7536, 0.1567], ["O", "12i", 0.057, 0.6324, 0.561]], "relaxed_in": "r²SCAN+rVV10", "starting_structure": "a guess, made by putting other elements into another crystal's structure, and relaxing or resizing it with learned potentials"}, "values": {"host_band_gap_eV": 4.33, "stable_charges": [1, -1], "transition_levels": [{"charges": "+1/-1", "above_valence_band_eV": 2.53, "below_conduction_band_eV": 1.8}], "formation_energy_with_fermi_level_at_valence_band_top_eV": {"+1": -1.55, "0": 1.27, "-1": 3.51}, "formation_energy_with_fermi_level_in_mid_gap_eV": 0.62, "growth_for_these_energies": {"favours_the_defect": "most", "chemical_potentials_from_elements_at_0_K_eV": {"Te": -1.2, "Ta": -8.23}, "in_equilibrium_with": ["O₂ gas at 1000 K and 1 bar", "solid Ta₂Te₄O₁₃ (structure by analogy)"]}, "opposite_growth": {"chemical_potentials_from_elements_at_0_K_eV": {"Te": 0.0, "Ta": -6.62}, "in_equilibrium_with": ["elemental Te", "solid Ta₂O₅ (structure by analogy)"], "adds_to_formation_energy_eV": 0.41}, "capture_of_a_carrier": {"charge_before": -1, "captures": "hole", "zero_phonon_line_eV": 2.24, "relaxation_energy_eV": 0.94, "mean_phonon_energy_meV": 65, "huang_rhys_factor": 14.4, "classical_barrier_to_nonradiative_capture_eV": 0.45, "emission_peak_if_radiative_eV": 1.3, "emission_width_at_300_K_eV": 0.63}}, "ground_state": {"method": "r²SCAN+rVV10", "program": "our DFT code", "energy_above_hull_meV_per_atom": 0, "magnetic_order": "none"}, "notes_on_the_results": {"notes": ["Aligned by the mean electrostatic potential, HSE06's valence-band top lies 0.56 eV below r²SCAN+rVV10's, and its conduction-band bottom 0.33 eV above r²SCAN+rVV10's, whose gap is 3.44 eV with the supercell's settings. These values leave out spin–orbit coupling, which narrows the ground state's gap by 0.05 eV. Unless it is said below, a deep level stays put while those edges move, so its depth changes by that edge's shift.", "The formation energies and levels are from single points in our DFT code with r²SCAN+rVV10, at the same k-point, on the structures that VASP relaxed: the perfect cell's and the defect's at charges of +1, 0 and −1. The elements' energies are our DFT code's too, as the chemical potentials are. The structures, the spins, the orbitals that decide which states count and the relaxation that follows a capture are VASP's. So are r²SCAN's own gap and band edges above, and the energy by which the perfect crystal traps a carrier, which therefore compares only roughly with the energies here.", "The level (+1/−1) takes more than one electron at once (negative U), and there the charge 0 lies 0.29 eV higher.", "At a charge of +1, it has 6 O at 1.87 to 1.99 Å, where Ta had 6 O at 1.90 to 2.05 Å. At a charge of −1, it has 5 O at 1.93 to 2.33 Å, where Ta had 6 O at 1.90 to 2.05 Å (of which 1 O is now 2.53 Å away).", "At a charge of −1 the defect can capture a hole from the valence-band top, which frees 2.24 eV. The atoms then move, by 3.6 amu^½ Å in mass-weighted distance, and give 0.94 eV to phonons, so the emission peaks at 1.30 eV. Of that relaxation, 0.19 eV is the correction for the cell's size, mostly for the ions' polarisation beyond it. The motion and its forces are only those within the cell. By the forces that set off that motion, the phonons' mean energy is 65 meV, and so the Huang–Rhys factor is 14. That makes the band 0.58 eV wide at half its height in the cold, and 0.63 eV at 300 K. The two states' parabolas cross 0.45 eV up, which is the classical barrier to capture without light. Any error in HSE06's gap passes into these energies. This capture is at the level (0/−1), 2.24 eV above the valence-band top and 2.09 eV below the conduction-band bottom. That isn't among the levels above, since the state at a charge of 0 misses being stable by 0.29 eV where it comes nearest. In that state, with one unpaired electron and 65% of the atoms' spin on one Te and three O, it has 6 O at 1.93 to 2.17 Å, where Ta had 6 O at 1.90 to 2.05 Å. Stiff modes rule the phonons' mean energy, so the Huang–Rhys factor is a lower bound. The hole is taken from its band's edge, though by this method it first traps itself in this crystal, by 0.63 eV, which would lower the zero-phonon line by as much. In our tests in GaN, this method's emission peaks were 0.15 to 0.9 eV too low.", "O₂ is taken as no richer than at 1000 K and 1 bar, and all else is at 0 K. With the Fermi level less than 1.55 eV above the valence-band top, or less than 0.82 eV below the conduction-band bottom, its energy is below zero, so it would form until it had pushed the Fermi level back."]}, "run_times": {"this_property": ["Our DFT code, r²SCAN single point, 2 runs (54 atoms): 13 s (32 k-points) and 17 s (72 k-points) on 16 vCPUs.", "Our DFT code, r²SCAN single point with band energies, 4 runs (54 atoms): from 15 s (50 k-points, bands at 4 k-points) to 25 s (32 k-points, bands at 25 k-points) on 16 vCPUs (AMD EPYC), summing to 86 s.", "Our DFT code, HSE06 single point with band energies (54 atoms, 9 k-points, bands at 3 k-points): 2.7 min on 32 vCPUs (AMD EPYC).", "Our DFT code, r²SCAN DFPT Γ-point phonons, permittivity and Born charges with their ground state (54 atoms, 32 k-points, further k-points of its own for the field's response): 5.2 min on 16 vCPUs (AMD EPYC).", "pydefect, finite-size charge corrections, 11 runs: 2 to 4 s each on 4 vCPUs, summing to 28 s.", "Our DFT code, r²SCAN+rVV10 single point, 4 runs (162 atoms, 1 k-point): from 88 s (charged cell) to 8.0 min (spin-polarised) on 4 vCPUs, summing to 17 min.", "Our DFT code, r²SCAN+rVV10 single point with band energies (54 atoms, 50 k-points, bands at 4 k-points): 2.8 min on 4 vCPUs (Intel Xeon).", "Its runs, timed or not, include those on the perfect crystal, and any on an element, but not those behind its hull of competing phases."]}}